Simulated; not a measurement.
{"title": "A matched pair for the selective deposition of Ru: Ru(chd)(CO)₃, with AcOH as the inhibitor, on Cu(111) and on SiOCH", "precursor": "Ru(chd)(CO)₃ [tricarbonyl(1,3-cyclohexadiene)ruthenium]", "inhibitor": "AcOH [acetic acid]", "co-reactant": "H₂ [hydrogen]", "series": ["Selective deposition: each precursor, after AcOH [acetic acid], on two surfaces. The first is bare Cu(111), and the second is methylated amorphous SiO₂ (a model of SiOCH), with 2.8 Si–CH₃ and 1.4 OH per nm²", "Selective deposition: Ru(chd)(CO)₃ [tricarbonyl(1,3-cyclohexadiene)ruthenium], after each inhibitor, on two surfaces. The first is bare Cu(111), and the second is methylated amorphous SiO₂ (a model of SiOCH), with 2.8 Si–CH₃ and 1.4 OH per nm²"], "method": "Plane-wave PAW DFT, on periodic slabs. Learned potentials quenched any glass and proposed the poses and paths, and r²SCAN+rVV10 refined the lowest, so it gives the structures, bond lengths and charges. The other functionals' energies are single points on those structures, with hybrids only where the slab has a gap. A lower pose or path may exist, and only a few sorts of first reaction were searched. On a layer those were up to three sorts at what is left of the surface, and one attack on the inhibitor.", "known_errors": "Such calculations failed our test of whether they predict a measured selectivity. A kinetic rule, which we fixed beforehand, turned their energies into a call of growth on one surface, on the other, or with no selectivity. It was right for 22 of 50 published cases (44%), where always saying “no selectivity” is right for 25. Of the 25 selective cases it got 6 and had 3 backwards, and it called 9 of the other 25 selective. Where all the functionals agreed it was right for 19 of 38. On 24 further cases it got 11, as does that same guess. This tests the slabs, the energies and that rule together, and says nothing of any one energy's accuracy. The simpler comparisons of rates that are given here weren't tested themselves, and neither they nor the methods' agreement should be read as a forecast of whether or where a film grows. Each surface is one small, ideal patch, which is taken to stay as it is. A rate is that of the most reactive site that was found, however scarce, so a face with few such sites can seem as reactive as one with many. Steps, grain boundaries, dirt, later reactions, the precursor's decomposition in the gas and the growth of nuclei are left out, so a ratio of first steps' rates isn't a film's selectivity. This method's transition states missed our check against measurements: r²SCAN+rVV10 put 18 of 19, mostly of small molecules on silicon and metals, lower against the gas than experiments do, and was off by 0.38 eV on average (76% of their mean size, or 3.7 decades in a rate at 250 °C), and rev-vdW-DF2 by 0.30 eV (59%). A second check judged r²SCAN+rVV10's mean errors by pass marks that we fixed beforehand. Its measurements are mostly of small molecules, and its desorptions mostly of weakly bound ones, near 200 K. The 55 free-energy barriers to desorption from metals were 22% off, mostly too high, which passes, but is no better than guessing one value for all (rev-vdW-DF2 was 30% off, mostly too low, and misses). Without Au and Ag r²SCAN+rVV10's error is 32%, which would miss. The 31 on bare oxides and graphite were 18% off, which passes (rev-vdW-DF2 was 29% off, and misses). The 20 prefactors of desorption were 1.5 decades off, mostly too high, which only just passes, but is no better than guessing one value for all. The 16 free-energy barriers to a first reaction on metals were 26% off, mostly too low, which misses (rev-vdW-DF2 was 26% off, mostly too low, and misses). The 14 free-energy barriers to a layer's decomposition on metals were 51% off, mostly too high, which misses, and is no better than guessing one value for all (rev-vdW-DF2 was 50% off, and misses). The worst was four times too high, in a perfect layer that left its fragments no free site, and 3 more layers gave no value. The 10 chances that a precursor reacts at a collision were 4.2 decades off, too high in 8, which misses, and is no better than guessing one value for all (rev-vdW-DF2 was 4.0 decades off, too high in 8, and misses). About half of those references are our estimates from the dose that saturates a face, whereas the calculation is for its best site. The 12 chances that H₂ or CH₄ reacts at a collision with a metal were 1.6 decades off, too high in 12, which passes (rev-vdW-DF2 was 1.0 decades off, too high in 10, and passes). The 43 full layers' densities were 27% off, which misses. On metals the outcome was right for 42 of 43 molecules that react on heating, and 18 of 27 that leave whole, which misses. Another 5 of its slowest cases hadn't ended. No rate was checked for a precursor of Mo, Ru or Hf, on a native oxide, or for any precursor on a layer. The SiOCH slab may not be in its lowest form. ", "definitions": "Energies are electronic ones, in eV, with no zero-point term. A binding energy, a top and a reaction energy count from the surface and the molecule apart, and are negative where they lie lower. A reaction's top is its highest saddle, or what stands in for one, and its products may lie higher still. Its barrier is that top above the whole molecule's bound state, as it's given. No barrier was searched between that state and the gas or a path's start, so the desorption barrier is taken as the binding's size. A reaction's values are those of the site where its path was followed, and its product may lie lower at another. A table of the fastest reaction's rates takes each method's own fastest at each temperature. But on a layer each reaction's way in from the gas was followed too, and gives the top where it's the harder step. A layer's loss counts from the intact layer, with any co-reactant apart. It's that of one of the better-held molecules, so a weaker one may go sooner, and the last ones later. A method that has no value for it is given r²SCAN+rVV10's in the fates. Those and the uptakes are a freshly dosed layer's, before any co-reactant. A star marks what is bound to the surface, and ·H a molecule or ligand that has taken up a hydrogen.", "rates": {"about": "Rates are by transition-state theory, from each named method's energies on r²SCAN+rVV10's structures, with a value for each temperature. The spread is the range of the methods' logarithms. rev-vdW-DF2 and optB88-vdW are close kin, so their agreement shows little. Gases are ideal, with their translation, rigid rotation, symmetry number and spin. Calculated vibrations are r²SCAN+rVV10's harmonic ones, of the whole molecule and of the surface's light atoms that it engages. A small imaginary one counts as real, and any under 50 cm⁻¹ is raised to that. Estimated vibrations come from a rule of ours, which turns a gas's rigid motions into soft vibrations and is fitted to calculated ones, so their prefactors are only typical ones. On 919 calculated states, most of them outside that fit, it misses the free energy's thermal part by 12% on average (about 13-fold in a rate at 280 °C), and by far more with bulky ligands, so it's shifted to match a like calculated state where there is one. For a bulky precursor that is bonded or reacting on an insulator's layer, that shift instead comes from fits of ours to how tightly its structure is held, made on about 4,000 calculated states. With each face left out in turn, they miss those states' thermal part by 5% on average (about threefold in a rate at 250 °C). They're less sure in the most crowded states, and at a top that is no saddle. On a conductor's layer the same fits are used, and are less sure, since they were made on insulators. They're corrected there by half of their mean miss on the clean face, for that precursor or else for others. Every site is taken to cover 0.2 nm², to match the calculated one, to ignore its neighbours and to trap each molecule that strikes it while it's empty. Desorption follows from that by detailed balance. “At once” marks a constant over kT/h, about 10¹³ s⁻¹, where this theory fails and no spread is given. A reaction's rate is how fast an unreacted site is converted for good, if that were its only reaction. A product can fall back until its by-product leaves, or until a further step uses it up, which is assumed to take a second. Only the time that a site spends unreacted is counted, so a rate can exceed that step's. A layer's group that leaves as a molecule counts as lost only once it's in the gas. An H atom that splits off an arriving molecule on a metal is assumed not to return. The rate includes the wait for a molecule, so it can't exceed the collisions, and methods that all reach that limit may still differ on the barrier. Tunnelling, other conformers and a weakly bound molecule's free gliding are left out, so the spread isn't the whole error. These are single steps on an ideal face, and not rates of growth.", "celsius": [150, 250, 350], "pressures_Pa": {"precursor": 10, "inhibitor": 100, "co-reactant": 100}}, "surfaces": {"Cu(111)": {"is": "bare Cu(111)", "work_function_eV": {"r²SCAN+rVV10": 4.93}}, "SiOCH": {"is": "methylated amorphous SiO₂ (a model of SiOCH), with 2.8 Si–CH₃ and 1.4 OH per nm²", "note": "This is one patch of 1.5 nm² of one glass, whose sites differ from each other and from other patches'. It has strained small rings, and hollows about 5 Å deep. Its methyls are all on top, where a real low-k film also has them inside, and often pores.", "slab's_band_edges_from_the_vacuum_eV": {"r²SCAN+rVV10": {"highest_filled": -7.73, "lowest_empty": -1.43}, "HSE06-D3(BJ)": {"highest_filled": -8.57, "lowest_empty": -1.24}}}}, "precursor_on_the_clean_surfaces": {"Cu(111)": {"cell": "0.88 nm², 64 atoms before the gas, 4×4 k-points and 540 eV", "doubts": ["Some of these results are doubtful; see the notes after them."], "whole_molecule": {"held_by": "2 bonds between its C and the face's Cu and 2 bonds between its Ru and the face's Cu", "shortest_distances_Å": {"its C to the face's Cu": 1.94, "its Ru to the face's Cu": 2.71}, "its_most_stretched_bond": "Ru–C, by 13%", "bader_charge_of_the_bound_molecule_e": -0.35, "binding_energy_eV": {"r²SCAN+rVV10": -1.17, "rev-vdW-DF2": -0.6, "optB88-vdW": -0.68, "spread": "0.57 eV (49%)"}, "vibrations": "calculated", "desorption": {"log10_prefactor_per_second_at_250_C": 18.4, "log10_rate_constant_per_second": {"r²SCAN+rVV10": [5.2, 7.7, 9.4], "rev-vdW-DF2": [11.9, "at once", "at once"], "optB88-vdW": [11.1, 12.5, "at once"], "spread": [6.7, null, null]}}}, "fastest_reaction_by_r²SCAN+rVV10_at_250_C": {"equation": "Ru(chd)(CO)₃ → Ru(CO)₃* + chd*", "doubts": ["Some of these results are doubtful; see the notes after them."], "sort": "scission of its Ru–chd bond", "lengths_at_its_top_Å": {"Ru–C, parting": 4.68}, "bader_charge_of_the_gas's_atoms_at_its_end_e": -0.45, "barrier_eV": {"r²SCAN+rVV10": 0.09, "rev-vdW-DF2": 0.09, "optB88-vdW": 0.05, "spread": "0.04 eV"}, "reaction_energy_eV": {"r²SCAN+rVV10": -1.77, "rev-vdW-DF2": -1.11, "optB88-vdW": -1.24, "spread": "0.66 eV (37%)"}, "vibrations": "calculated", "notes_on_the_results": {"doubts": ["Another proposed path, which might be lower, came to nothing in DFT.", "On its path the molecule comes near its periodic image, so the values include that contact.", "Its reaction energy is that of a lower form of the product, to which no way was calculated."]}}, "log10_rate_of_the_fastest_reaction_per_site_per_second": {"r²SCAN+rVV10": [4.2, 3.9, 1.6], "rev-vdW-DF2": [-3.8], "optB88-vdW": [2.0, -0.8, -2.7]}, "other_reactions": [{"equation": "Ru(chd)(CO)₃ → Ru(chd)(CO)₂* + CO*", "r²SCAN+rVV10": {"reaction_energy_eV": -1.77}, "notes_on_the_results": {"doubts": ["At 250 °C its product mostly falls back."]}}, {"equation": "Ru(chd)(CO)₃ → RuC₈H₇O₂* + H* + CO*, in which further bonds part too", "r²SCAN+rVV10": {"reaction_energy_eV": -1.48}, "notes_on_the_results": {"doubts": ["Bonds other than its own changed too, and the energies include that."]}}], "notes_on_the_results": {"doubts": ["The lowest pose, at -1.45 eV in r²SCAN+rVV10, has one of the molecule's own bonds open. It isn't taken as the bound molecule, as a reaction's path opens such a bond on its way. That can be easy, and a molecule that settles in that pose is held more firmly, and may face higher barriers, than is given."]}}, "SiOCH": {"cell": "1.45 nm², 109 atoms before the gas, 1×1 k-points and 540 eV", "whole_molecule": {"held_by": "1 hydrogen bond between its O and the face's H", "shortest_distances_Å": {"its O to the face's H": 2.04}, "bader_charge_of_the_bound_molecule_e": 0.01, "binding_energy_eV": {"r²SCAN+rVV10": -0.68, "rev-vdW-DF2": -0.6, "optB88-vdW": -0.85, "HSE06-D3(BJ)": -0.74, "ωB97M-V": -0.7, "spread": "0.25 eV (37%)"}, "vibrations": "calculated", "desorption": {"log10_prefactor_per_second_at_250_C": 18.3, "log10_rate_constant_per_second": {"r²SCAN+rVV10": [11.5, 12.8, "at once"], "rev-vdW-DF2": [12.5, "at once", "at once"], "optB88-vdW": [9.5, 11.2, 12.3], "HSE06-D3(BJ)": [10.8, 12.2, "at once"], "ωB97M-V": [11.3, 12.7, "at once"], "spread": [3.0, null, null]}}}, "fastest_reaction_by_r²SCAN+rVV10_at_250_C": {"equation": "Ru(chd)(CO)₃ → Ru(chd)(CO)₂* + CO", "sort": "loss of its CO to the gas", "lengths_at_its_top_Å": {"Ru–C, parting": 2.53, "Ru–O, forming": 2.67}, "barrier_eV": {"r²SCAN+rVV10": 1.61, "rev-vdW-DF2": 1.54, "optB88-vdW": 1.51, "HSE06-D3(BJ)": 1.67, "ωB97M-V": 1.59, "spread": "0.16 eV (10%)"}, "reaction_energy_with_the_by_product_in_the_gas_eV": {"r²SCAN+rVV10": 1.0, "rev-vdW-DF2": 1.07, "optB88-vdW": 0.81, "HSE06-D3(BJ)": 0.91, "ωB97M-V": 0.68, "spread": "0.39 eV (39%)"}, "desorption_barrier_of_the_by_product_eV": {"r²SCAN+rVV10": 0.33, "rev-vdW-DF2": 0.33, "optB88-vdW": 0.4, "HSE06-D3(BJ)": 0.37, "ωB97M-V": 0.32, "spread": "0.08 eV (24%)"}, "vibrations": "calculated and estimated", "log10_prefactor_per_second_at_250_C": 12.9}, "log10_rate_of_the_fastest_reaction_per_site_per_second": {"r²SCAN+rVV10": [-11.4, -10.9, -9.4], "rev-vdW-DF2": [-13.4, -11.2, -9.6], "optB88-vdW": [-9.1, -8.5, -7.3], "HSE06-D3(BJ)": [-12.3, -10.9, -9.4], "ωB97M-V": [-11.3, -10.6, -9.1], "spread": [4.3, 2.7, 2.3]}, "other_reactions": [{"equation": "O–H* + Ru(chd)(CO)₃ → O–Ru(CO)₃(chd·H)*", "r²SCAN+rVV10": {"reaction_energy_eV": -0.48}, "notes_on_the_results": {"doubts": ["At 250 °C its product mostly falls back."]}}]}}, "inhibitor_on_the_clean_surfaces": {"Cu(111)": {"cell": "0.88 nm², 64 atoms before the gas, 4×4 k-points and 540 eV", "whole_molecule": {"held_by": "1 bond between its O and the face's Cu", "shortest_distances_Å": {"its O to the face's Cu": 2.08}, "bader_charge_of_the_bound_molecule_e": -0.03, "binding_energy_eV": {"r²SCAN+rVV10": -0.67, "rev-vdW-DF2": -0.47, "optB88-vdW": -0.52, "spread": "0.20 eV (30%)"}, "vibrations": "calculated", "desorption": {"log10_prefactor_per_second_at_250_C": 16.1, "log10_rate_constant_per_second": {"r²SCAN+rVV10": [9.0, 10.4, 11.3], "rev-vdW-DF2": [11.4, 12.3, 12.9], "optB88-vdW": [10.8, 11.8, 12.5], "spread": [2.4, 1.9, 1.6]}}}, "fastest_reaction_by_r²SCAN+rVV10_at_250_C": {"equation": "AcOH → OAc* + H*, by O–H scission", "doubts": ["Some of these results are doubtful; see the notes after them."], "sort": "scission of its O–H bond", "lengths_at_its_top_Å": {"O–H, parting": 1.51}, "bader_charge_of_the_gas's_atoms_at_its_end_e": -0.95, "barrier_eV": {"r²SCAN+rVV10": 0.68, "rev-vdW-DF2": 0.71, "optB88-vdW": 0.72, "spread": "0.04 eV (6%)"}, "vibrations": "calculated", "log10_prefactor_per_second_at_250_C": 13.1, "notes_on_the_results": {"doubts": ["By r²SCAN+rVV10 at 250 °C its H could return within a second, so its rate holds only if that H is carried off."]}}, "log10_rate_of_the_fastest_reaction_per_site_per_second": {"r²SCAN+rVV10": [3.5, 3.2, 3.1], "rev-vdW-DF2": [0.8, 1.0, 1.2], "optB88-vdW": [1.3, 1.4, 1.6], "spread": [2.7, 2.2, 1.9]}, "other_reactions": [{"equation": "AcOH → C₂H₃O₂* + H*, by C–H scission"}]}, "SiOCH": {"cell": "1.45 nm², 109 atoms before the gas, 1×1 k-points and 540 eV", "doubts": ["Some of these results are doubtful; see the notes after them."], "whole_molecule": {"held_by": "1 hydrogen bond between its O and the face's H and 1 hydrogen bond between its H and the face's O", "shortest_distances_Å": {"its O to the face's H": 1.76, "its H to the face's O": 1.98}, "bader_charge_of_the_bound_molecule_e": 0.01, "binding_energy_eV": {"r²SCAN+rVV10": -0.85, "rev-vdW-DF2": -0.79, "optB88-vdW": -0.95, "HSE06-D3(BJ)": -0.86, "ωB97M-V": -0.85, "spread": "0.16 eV (19%)"}, "vibrations": "calculated", "desorption": {"log10_prefactor_per_second_at_250_C": 17.1, "log10_rate_constant_per_second": {"r²SCAN+rVV10": [8.2, 9.9, 11.1], "rev-vdW-DF2": [8.9, 10.5, 11.5], "optB88-vdW": [7.0, 8.9, 10.2], "HSE06-D3(BJ)": [8.1, 9.9, 11.0], "ωB97M-V": [8.2, 9.9, 11.1], "spread": [1.9, 1.6, 1.3]}}}, "fastest_reaction_by_r²SCAN+rVV10_at_250_C": {"equation": "OH* + AcOH → OAc* + H₂O", "sort": "condensation of its O–H with the face's O–H group", "lengths_at_its_top_Å": {"O–H, parting": 1.18, "Si–O, parting": 1.8, "H–O, forming": 1.21, "Si–O, forming": 1.83}, "barrier_eV": {"r²SCAN+rVV10": 0.83, "rev-vdW-DF2": 0.84, "optB88-vdW": 0.92, "HSE06-D3(BJ)": 0.91, "ωB97M-V": 0.94, "spread": "0.11 eV (13%)"}, "reaction_energy_with_the_by_product_in_the_gas_eV": {"r²SCAN+rVV10": 0.08, "rev-vdW-DF2": 0.09, "optB88-vdW": 0.02, "HSE06-D3(BJ)": 0.06, "ωB97M-V": 0.04, "spread": "0.07 eV"}, "desorption_barrier_of_the_by_product_eV": {"r²SCAN+rVV10": 0.4, "rev-vdW-DF2": 0.36, "optB88-vdW": 0.4, "HSE06-D3(BJ)": 0.39, "ωB97M-V": 0.37, "spread": "0.04 eV (10%)"}, "vibrations": "calculated", "log10_prefactor_per_second_at_250_C": 11.6}, "log10_rate_of_the_fastest_reaction_per_site_per_second": {"r²SCAN+rVV10": [0.1, 0.1, 0.0], "rev-vdW-DF2": [-0.7, -0.6, -0.5], "optB88-vdW": [0.3, 0.2, 0.2], "HSE06-D3(BJ)": [-0.7, -0.6, -0.5], "ωB97M-V": [-1.2, -1.0, -0.9], "spread": [1.5, 1.2, 1.1]}, "other_reactions": [{"equation": "AcOH → OAc* + H*, by O–H scission, opening one of the face's Si–O bonds", "notes_on_the_results": {"doubts": ["At 250 °C its product mostly falls back."]}}], "notes_on_the_results": {"doubts": ["The search for poses also met a reacted state (AcOH → C₂H₄O₂(CH₃)*, with what it took from the face in brackets) at about -1.0 eV in r²SCAN+rVV10, below the bound molecule and every product on the surface that is given. No path to it is given, so the molecule may be held more firmly than these values and rates suggest."]}}}, "inhibitor_layers": {"Cu(111)": {"form": "a layer of C₂H₃O₂ from AcOH, held by O–Cu bonds (AcOH → C₂H₃O₂* + ½ H₂)", "molecules_in_the_cell": 10, "molecules_per_nm2": 6.7, "height_Å": 4.5, "bonds_to_the_face": {"O–Cu": {"for_each_molecule": 2.2, "mean_Å": 2.01}}, "share_of_the_face_hidden_from_above": 0.97, "widest_opening_from_above_Å": 0.6, "widest_opening_with_one_missing_Å": 2.1, "energy_of_adding_the_first_eV": {"r²SCAN+rVV10": -0.81, "rev-vdW-DF2": -0.52, "optB88-vdW": -0.62, "spread": "0.29 eV (36%)"}, "loss_by_heat": {"equation": "C₂H₃O₂* → C₂H₃O* + O*", "doubts": ["An acid's layer on a metal may also decompose by C–H scission, which wasn't searched, and so may go far sooner than this.", "Some of these results are doubtful; see the notes after them."], "top_eV": {"r²SCAN+rVV10": 2.34, "rev-vdW-DF2": 2.34, "optB88-vdW": 2.38, "spread": "0.04 eV (2%)"}, "reaction_energy_eV": {"r²SCAN+rVV10": 2.23, "rev-vdW-DF2": 2.28, "optB88-vdW": 2.32, "spread": "0.09 eV (4%)"}, "vibrations": "calculated and estimated", "log10_rate_of_crossing_its_top_per_molecule_per_second": {"r²SCAN+rVV10": [-14.0, -8.8, -5.3], "rev-vdW-DF2": [-14.0, -8.8, -5.3], "optB88-vdW": [-14.5, -9.2, -5.6], "spread": [0.5, 0.4, 0.3]}, "notes_on_the_results": {"doubts": ["By r²SCAN+rVV10 at 250 °C its product mostly falls back, so its rate of crossing is an upper limit on its decomposing by this path.", "In C₂H₃O₂* → C₂H₃O* + O* nothing was followed to the gas. Its products lie where the path ended, which may be far above their lowest places. So the molecule may decompose nearly as fast as it crosses that top.", "At the top of C₂H₃O₂* → CH₃* + CO₂ one of the face's Cu atoms is pulled 3.0 Å out of it. The top's energy includes that, so it isn't the reaction's on a flat face."]}}, "loss_by_H₂": {"equation": "C₂H₃O₂* + H₂ → AcOH + H*", "doubts": ["Some of these results are doubtful; see the notes after them."], "top_eV": {"r²SCAN+rVV10": 0.69, "rev-vdW-DF2": 0.73, "optB88-vdW": 0.78, "spread": "0.09 eV (13%)"}, "reaction_energy_with_the_by_product_in_the_gas_eV": {"r²SCAN+rVV10": 0.86, "rev-vdW-DF2": 0.68, "optB88-vdW": 0.94, "spread": "0.26 eV (30%)"}, "the_same_with_the_product_settled_to_a_lower_form_which_the_rates_do_not_use_eV": {"r²SCAN+rVV10": 0.64, "rev-vdW-DF2": 0.46, "optB88-vdW": 0.72, "spread": "0.26 eV (41%)"}, "vibrations": "calculated", "log10_rate_per_molecule_per_second": {"r²SCAN+rVV10": [-5.0, -3.4, -2.3], "rev-vdW-DF2": [-5.5, -3.8, -2.6], "optB88-vdW": [-6.1, -4.2, -3.0], "spread": [1.1, 0.8, 0.7]}, "notes_on_the_results": {"doubts": ["A stretch of its way has no located saddle, and a higher one may lie there."]}}}, "SiOCH": {"form": "a layer of C₂H₃O₂ from AcOH, held by O–Si bonds, in place of some of the face's OH (AcOH + OH* → C₂H₃O₂* + H₂O)", "doubts": ["Some of these results are doubtful; see the notes after them."], "molecules_in_the_cell": 1, "molecules_per_nm2": 0.7, "height_Å": 2.2, "bonds_to_the_face": {"O–Si": {"for_each_molecule": 1.0, "mean_Å": 1.66}}, "share_of_the_face_hidden_from_above": 0.12, "widest_opening_from_above_Å": 12.2, "face's_protons_left_in_the_cell": {"O–H": 1}, "energy_of_adding_the_first_eV": {"r²SCAN+rVV10": 0.01, "rev-vdW-DF2": 0.06, "optB88-vdW": -0.03, "HSE06-D3(BJ)": 0.01, "ωB97M-V": -0.04, "spread": "0.10 eV"}, "loss_by_H₂": {"equation": "C₂H₃O₂* + H₂ → AcOH + H*", "top_eV": {"r²SCAN+rVV10": 1.41, "rev-vdW-DF2": 1.36, "optB88-vdW": 1.42, "HSE06-D3(BJ)": 1.37, "ωB97M-V": 1.59, "spread": "0.23 eV (16%)"}, "reaction_energy_with_the_by_product_in_the_gas_eV": {"r²SCAN+rVV10": 1.08, "rev-vdW-DF2": 0.92, "optB88-vdW": 1.07, "HSE06-D3(BJ)": 0.93, "ωB97M-V": 1.06, "spread": "0.16 eV (15%)"}, "vibrations": "calculated", "log10_rate_per_molecule_per_second": {"r²SCAN+rVV10": [-14.5, -11.2, -8.9], "rev-vdW-DF2": [-13.9, -10.6, -8.4], "optB88-vdW": [-14.7, -11.3, -8.9], "HSE06-D3(BJ)": [-14.0, -10.7, -8.5], "ωB97M-V": [-16.7, -12.9, -10.3], "spread": [2.8, 2.3, 1.9]}}, "notes_on_the_results": {"doubts": ["The layer that we call full hides 12% of the face, not counting the face's own groups, and has an opening 12.2 Å wide. Molecules in another form might fill that."]}}}, "precursor_on_a_full_layer": {"Cu(111)": {"cell": "1.48 nm², with 178 atoms in the slab and its layer, 2×2 k-points and a cutoff of 540 eV", "not_searched": ["The clean face's reaction Ru(chd)(CO)₃ → RuC₈H₇O₂* + H* + CO*, in which further bonds part too wasn't searched here.", "The products of scission of its Ru–chd bond didn't keep their bonds as DFT relaxed them.", "The products of scission of its Ru–CO bond didn't keep their bonds as DFT relaxed them."], "whole_molecule": {"held_by": "no bond or hydrogen bond, going by distances", "shortest_distances_Å": {"its H to an inhibitor's H": 2.22}, "height_of_its_Ru_above_the_undisturbed_layer's_highest_heavy_atom_Å": 3.9, "bader_charge_of_the_bound_molecule_e": -0.01, "binding_energy_eV": {"r²SCAN+rVV10": -0.41, "rev-vdW-DF2": -0.33, "optB88-vdW": -0.51, "spread": "0.18 eV (44%)"}, "vibrations": "estimated", "desorption": {"log10_rate_constant_per_second": {"r²SCAN+rVV10": ["at once", "at once", "at once"], "rev-vdW-DF2": ["at once", "at once", "at once"], "optB88-vdW": ["at once", "at once", "at once"]}}}, "fastest_reaction_by_r²SCAN+rVV10_at_250_C": {"equation": "[C₂H₃O₂]* + Ru(chd)(CO)₃ → [C₂H₃O₂]Ru(chd)(CO)₂* + CO, where the inhibitor's group is in square brackets", "doubts": ["Its by-product was started where a simple model of dispersion holds it well, so it may bind more strongly elsewhere on the surface.", "Some of these results are doubtful; see the notes after them."], "sort": "an attack at a lone pair of the inhibitor's O", "lengths_at_its_top_Å": {"Ru–C, parting": 2.9, "Ru–O, forming": 2.82}, "barrier_eV": {"r²SCAN+rVV10": 2.21, "rev-vdW-DF2": 2.13, "optB88-vdW": 2.02, "spread": "0.19 eV (9%)"}, "top_eV": {"r²SCAN+rVV10": 1.8, "rev-vdW-DF2": 1.8, "optB88-vdW": 1.51, "spread": "0.29 eV (16%)"}, "reaction_energy_with_the_by_product_in_the_gas_eV": {"r²SCAN+rVV10": 1.15, "rev-vdW-DF2": 1.19, "optB88-vdW": 0.95, "spread": "0.24 eV (21%)"}, "desorption_barrier_of_the_by_product_eV": {"r²SCAN+rVV10": 0.17, "rev-vdW-DF2": 0.1, "optB88-vdW": 0.16, "spread": "0.07 eV (41%)"}, "vibrations": "estimated", "log10_prefactor_per_second_at_250_C": 13.2, "notes_on_the_results": {"doubts": ["Its saddle wasn't followed down to the reactants and the products."]}}, "log10_rate_of_the_fastest_reaction_per_site_per_second": {"r²SCAN+rVV10": [-22.8, -18.6, -15.8], "rev-vdW-DF2": [-22.7, -18.6, -15.8], "optB88-vdW": [-19.4, -15.9, -13.5], "spread": [3.4, 2.7, 2.3]}}, "SiOCH": {"cell": "1.45 nm², with 114 atoms in the slab and its layer, 1×1 k-points and a cutoff of 540 eV", "whole_molecule": {"held_by": "no bond or hydrogen bond, going by distances", "shortest_distances_Å": {"its H to the face's Si": 2.84}, "height_of_its_Ru_above_the_undisturbed_layer's_highest_heavy_atom_Å": 0.7, "bader_charge_of_the_bound_molecule_e": 0.0, "binding_energy_eV": {"r²SCAN+rVV10": -0.59, "rev-vdW-DF2": -0.5, "optB88-vdW": -0.77, "HSE06-D3(BJ)": -0.66, "ωB97M-V": -0.63, "spread": "0.27 eV (46%)"}, "vibrations": "estimated", "desorption": {"log10_rate_constant_per_second": {"r²SCAN+rVV10": [12.4, "at once", "at once"], "rev-vdW-DF2": ["at once", "at once", "at once"], "optB88-vdW": [10.2, 11.7, 12.7], "HSE06-D3(BJ)": [11.5, 12.8, "at once"], "ωB97M-V": [11.9, "at once", "at once"]}}}, "fastest_reaction_by_r²SCAN+rVV10_at_250_C": {"equation": "Ru(chd)(CO)₃ → Ru(chd)(CO)₂* + CO", "doubts": ["Some of these results are doubtful; see the notes after them."], "sort": "loss of its CO to the gas", "lengths_at_its_top_Å": {"Ru–C, parting": 2.73, "Ru–O, forming": 2.71}, "barrier_eV": {"r²SCAN+rVV10": 1.53, "rev-vdW-DF2": 1.52, "optB88-vdW": 1.46, "HSE06-D3(BJ)": 1.59, "ωB97M-V": 1.39, "spread": "0.20 eV (13%)"}, "top_eV": {"r²SCAN+rVV10": 0.94, "rev-vdW-DF2": 1.02, "optB88-vdW": 0.69, "HSE06-D3(BJ)": 0.93, "ωB97M-V": 0.76, "spread": "0.33 eV (35%)"}, "reaction_energy_with_the_by_product_in_the_gas_eV": {"r²SCAN+rVV10": 0.97, "rev-vdW-DF2": 1.04, "optB88-vdW": 0.76, "HSE06-D3(BJ)": 0.88, "ωB97M-V": 0.62, "spread": "0.42 eV (43%)"}, "desorption_barrier_of_the_by_product_eV": {"r²SCAN+rVV10": 0.23, "rev-vdW-DF2": 0.21, "optB88-vdW": 0.32, "HSE06-D3(BJ)": 0.26, "ωB97M-V": 0.24, "spread": "0.11 eV (48%)"}, "vibrations": "calculated and estimated", "log10_prefactor_per_second_at_250_C": 13.7, "notes_on_the_results": {"doubts": ["Its saddle wasn't followed down to the reactants and the products."]}}, "log10_rate_of_the_fastest_reaction_per_site_per_second": {"r²SCAN+rVV10": [-12.5, -10.2, -8.6], "rev-vdW-DF2": [-13.4, -10.9, -9.2], "optB88-vdW": [-9.4, -7.7, -6.5], "HSE06-D3(BJ)": [-12.3, -10.1, -8.5], "ωB97M-V": [-10.2, -8.4, -7.1], "spread": [4.0, 3.2, 2.7]}, "other_reactions": [{"equation": "O–H* + Ru(chd)(CO)₃ → O–Ru(CO)₃(chd·H)*", "doubts": ["Its way in between the inhibitors wasn't followed all the way from the gas, and may have a higher point.", "Some of these results are doubtful; see the notes after them."], "r²SCAN+rVV10": {"top_eV": 2.26}, "notes_on_the_results": {"doubts": ["At 250 °C its product mostly falls back.", "Its saddle wasn't followed down to the reactants and the products."]}}, {"equation": "[C₂H₃O₂]* + Ru(chd)(CO)₃ → [C₂H₃O₂]Ru(chd)(CO)₂* + CO, where the inhibitor's group is in square brackets", "doubts": ["Some of these results are doubtful; see the notes after them."], "r²SCAN+rVV10": {"top_eV": 1.37, "reaction_energy_with_the_by_product_in_the_gas_eV": 1.19}, "notes_on_the_results": {"doubts": ["Its saddle wasn't followed down to the reactants and the products."]}}]}}, "precursor_on_a_layer_with_one_molecule_missing": {"Cu(111)": {"cell": "1.48 nm², with 171 atoms in the slab and its layer, 2×2 k-points and a cutoff of 540 eV", "not_searched": ["The clean face's reaction Ru(chd)(CO)₃ → RuC₈H₇O₂* + H* + CO*, in which further bonds part too wasn't searched here.", "The products of scission of its Ru–chd bond didn't keep their bonds as DFT relaxed them."], "whole_molecule": {"held_by": "no bond or hydrogen bond, going by distances", "shortest_distances_Å": {"its C to an inhibitor's H": 2.57}, "height_of_its_Ru_above_the_undisturbed_layer's_highest_heavy_atom_Å": 2.8, "bader_charge_of_the_bound_molecule_e": 0.0, "binding_energy_eV": {"r²SCAN+rVV10": -0.68, "rev-vdW-DF2": -0.54, "optB88-vdW": -0.79, "spread": "0.25 eV (37%)"}, "vibrations": "estimated", "desorption": {"log10_prefactor_per_second_at_250_C": 18.1, "log10_rate_constant_per_second": {"r²SCAN+rVV10": [11.3, 12.6, "at once"], "rev-vdW-DF2": [12.9, "at once", "at once"], "optB88-vdW": [9.9, 11.5, 12.5], "spread": [3.0, null, null]}}}, "fastest_reaction_by_r²SCAN+rVV10_at_250_C": {"equation": "[C₂H₃O₂]* + Ru(chd)(CO)₃ → [C₂H₃O₂]Ru(chd)(CO)₂* + CO, where the inhibitor's group is in square brackets", "doubts": ["Its by-product was started where a simple model of dispersion holds it well, so it may bind more strongly elsewhere on the surface.", "Some of these results are doubtful; see the notes after them."], "sort": "an attack at a lone pair of the inhibitor's O", "lengths_at_its_top_Å": {"Ru–C, parting": 2.73, "Ru–O, forming": 2.64}, "barrier_eV": {"r²SCAN+rVV10": 2.1, "rev-vdW-DF2": 2.07, "optB88-vdW": 2.02, "spread": "0.08 eV (4%)"}, "top_eV": {"r²SCAN+rVV10": 1.42, "rev-vdW-DF2": 1.52, "optB88-vdW": 1.23, "spread": "0.29 eV (20%)"}, "reaction_energy_with_the_by_product_in_the_gas_eV": {"r²SCAN+rVV10": 1.1, "rev-vdW-DF2": 1.14, "optB88-vdW": 0.91, "spread": "0.23 eV (21%)"}, "desorption_barrier_of_the_by_product_eV": {"r²SCAN+rVV10": 0.13, "rev-vdW-DF2": 0.12, "optB88-vdW": 0.18, "spread": "0.06 eV (46%)"}, "vibrations": "estimated", "log10_prefactor_per_second_at_250_C": 13.1, "notes_on_the_results": {"doubts": ["Its saddle wasn't followed down to the reactants and the products."]}}, "log10_rate_of_the_fastest_reaction_per_site_per_second": {"rev-vdW-DF2": [-19.6, -16.0, -13.6], "optB88-vdW": [-16.0, -13.2, -11.2]}, "other_reactions": [{"equation": "Ru(chd)(CO)₃ → Ru(chd)(CO)₂* + CO*", "doubts": ["Some of these results are doubtful; see the notes after them."], "r²SCAN+rVV10": {"top_eV": 1.01, "reaction_energy_eV": 0.12}, "notes_on_the_results": {"doubts": ["At 250 °C its product mostly falls back.", "Its saddle wasn't followed down to the reactants and the products."]}}]}, "SiOCH": "The cell holds one molecule, so this is the clean surface."}, "comparison": {"about": "These are calculated steps on ideal slabs, and no forecast of whether or where a film grows, even where the methods agree. A rule that we built on such steps called 22 of 50 published cases of selective deposition rightly (44%), where always saying “no selectivity” gets 25. What follows comes from the same states as the rates above. The precursor's uptake is how often an empty site gains it for at least a second. Where the bound molecule stays that long, every collision is assumed to count, less any that a calculated saddle before that state turns back. Otherwise it's the collisions times the chance of its likeliest reaction that leaves its central atom there. It has a range where a product can fall back or carry that atom off, or where the whole molecule, if it ignored its neighbours, would fill most sites but leaves within a second, as the further step that uses that state up takes a second or no time. Where r²SCAN+rVV10 has a by-product leave within that second, its calculated exit is the further step, and gives no range. By our own criterion the inhibitor stays where a lone molecule takes the layer's form within 100 s at 100 Pa, and then can't return to the gas within a second. A form that loses an H to a metal, or an acidic one to a bare metallic nitride's N or a metal's adsorbed O (whose hop to the metal is assumed), stays instead unless it's over 0.2 eV uphill in free energy, with that H adsorbed or gone as H₂ at 0.1 Pa, and always where we lack the H's energy. The layer is then taken to be complete, unless heat removes one of its molecules, or takes one over the top of a scission on a metal (other than a β hydrogen's), within a second, which may only thin it, and the precursor then has no rate. Nor has it where a form that wouldn't last crosses such a top, or loses one of two fragments other than H, sooner than it returns to the gas. Otherwise, where no form stays the surface is taken to be clean, though a few molecules may still break there, and where only another form does, whose layer wasn't calculated, the precursor has no rate. A layer is full by our own cut-off on what a further molecule gains, and a missing molecule's site is as it was before the inhibitor came. Further bonds, cross-links and reactions of a molecule's leftover ligands are left out, and only a few sorts of loss were searched. A form that has given off a by-product is assumed not to return, though on a hydroxylated oxide it might, by taking a neighbouring OH's proton.", "the_inhibitor's_fate": {"Cu(111)": {"note": "These leave out a possible way of decomposing, which wasn't searched.", "r²SCAN+rVV10": ["stays", "stays", "stays"], "rev-vdW-DF2": ["stays", "stays", "stays but may not fill its layer"], "optB88-vdW": ["stays", "stays", "stays"]}, "SiOCH": {"note": "These leave out its decomposition, which has no calculated rate.", "r²SCAN+rVV10": ["stays", "stays", "stays"], "rev-vdW-DF2": ["stays", "stays", "stays"], "optB88-vdW": ["stays", "stays", "stays"], "HSE06-D3(BJ)": ["stays", "stays", "stays"], "ωB97M-V": ["stays", "stays", "stays"]}}, "log10_of_the_precursor's_uptake_on_Cu(111)_over_that_on_SiOCH": {"without the inhibitor": {"r²SCAN+rVV10": ["14.6 to 15.6", "12.8 to 14.8", "9.5 to 13.5"], "rev-vdW-DF2": ["11.4 to 17.6", "7.3 to 15.2", "4.5 to 13.3"], "optB88-vdW": ["9.5 to 13.3", "5.8 to 12.6", "3.2 to 11.4"], "spread": [5.1, 7.0, 6.3]}}, "at_250_C": {"the inhibitor": "By r²SCAN+rVV10, on Cu(111) the inhibitor stays, and on SiOCH it stays. On Cu(111) the layer's form lasts only if the H that it loses is carried off. On Cu(111) the layer may decompose far sooner than calculated, by a scission that wasn't searched. On SiOCH the layer that we call full hides only 12% of the face, not counting any groups of the face's own. On SiOCH no rate is given for the layer's loss by heat.", "without the inhibitor": "By r²SCAN+rVV10, on Cu(111) the precursor is taken up by reacting (Ru(chd)(CO)₃ → Ru(CO)₃* + chd*), at about 10^4 s⁻¹. On SiOCH the precursor is taken up by reacting (Ru(chd)(CO)₃ → Ru(chd)(CO)₂* + CO), at under 10^-10 s⁻¹, or at about 10^-9 s⁻¹ if the product of another path (O–H* + Ru(chd)(CO)₃ → O–Ru(CO)₃(chd·H)*), which can fall back, is used up at once. Its calculated uptake is at least tenfold faster on Cu(111) by all 3 methods."}}}